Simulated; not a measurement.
{"formula": "MnPtHfO6", "space_group": "P4_2nm", "property": "magnetic ground state among collinear orders", "method": {"name": "r²SCAN+U (U = 1.7 eV on Mn)", "program": "dft", "known_error": "On oxides and halides with a U in our tests, it told rightly whether a magnet has a net moment or is an antiferromagnet in 158 of 184, missed measured ordered moments by 0.3 μB on average, and gave an order to 10 of 11 that really have none. Its competing phases and elements may have used one too. Put on one zero, their energies agreed within 0.13 meV per atom in nine of ten, but about one magnetic run in fifty ended in another state."}, "notes": ["The moments are spins alone, and a site's is that within a sphere whose radius is about 0.4 of its atom's shortest bond.", "The values with spin–orbit coupling rest on a further run, with no atom moved and the spins started along c. All the others leave it out.", "In our tests on oxides, the gap in r²SCAN with a U missed measured ones by 0.5 eV on average, and was about as often too wide as too narrow."], "caution": "Some of these results are doubtful; see the notes after them.", "structure": {"cell": {"a": 4.623, "c": 9.202}, "sites": [["Mn", "2a", 0, 0, 0], ["Pt", "2a", 0, 0, 0.3369], ["Hf", "2a", 0, 0, 0.6658], ["O", "4c", 0.1834, 0.1834, 0.1615], ["O", "4c", 0.1935, 0.1935, 0.8425], ["O", "4c", 0.208, 0.208, 0.5011]], "relaxed_in": "r²SCAN+U (U = 1.7 eV on Mn)", "starting_structure": "a calculated one from the Alexandria database"}, "values": {"magnetic_order": "antiferromagnetic", "kind_of_order_is_decided_in_this_method": true, "net_moment_μB_per_formula_unit": 0.0, "site_moments_μB": {"Mn": [2.63, -2.63]}, "with_spin_orbit": {"sizes_of_spin_moments_μB": {"Mn": 2.63}}, "without_it_on_the_same_k_points": {"sizes_of_spin_moments_μB": {"Mn": 2.63}}, "list_of_orders": [{"order": "the ground state's order (spins opposed in half of the Mn–Mn pairs at 4.62 Å and half at 5.64 Å)", "energy_meV_per_magnetic_atom": -9.5}, {"order": "spins opposed in all of the Mn–Mn pairs at 4.62 Å and half at 5.64 Å", "energy_meV_per_magnetic_atom": -5.7}, {"order": "spins opposed in none of the Mn–Mn pairs at 4.62 Å and all at 5.64 Å", "energy_meV_per_magnetic_atom": -4.5}, {"order": "spins opposed in none of the Mn–Mn pairs at 4.62 Å and half at 5.64 Å", "energy_meV_per_magnetic_atom": -2.3}, {"order": "parallel spins", "energy_meV_per_magnetic_atom": 0}]}, "ground_state": {"method": "r²SCAN+U", "program": "dft", "energy_above_hull_meV_per_atom": 67}, "notes_on_the_results": {"notes": ["By their coarse meshes of k-points, the list's energies can be several meV off.", "Spins are opposed in half of the Mn–Mn pairs at 4.62 Å and in half at 5.64 Å. The spins form (100) layers 2.3 Å apart, two up and two down.", "This is the lowest state found from eight collinear starts. The list's distances and energies, per Mn, are from rougher runs with fewer k-points, on the structure relaxed from parallel spins. With the full k-points, and relaxed only where that promised a gain, this state lies 9.5 meV per Mn below parallel spins. Relaxing this order promised next to no gain, so its structure is the one to which the parallel start relaxed. The list leaves out the state without moments, which lies at +2542."]}}